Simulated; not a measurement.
{"formula": "GaPuO3", "space_group": "Pnma", "property": "relaxed structure and formation energy", "method": {"name": "r²SCAN+U (U = 1 eV on Pu)", "program": "dft", "known_error": "On 18 oxides and halides of Np and Pu in our tests, each left out of the fit of its elements' energies, it missed measured formation enthalpies by 0.04 eV per atom on average, but, partly against estimated enthalpies, it put some halides 0.05 to 0.27 too low."}, "notes": ["A learned potential took the relaxation's first steps, and DFT finished it. No distortion of lower symmetry was looked for, except any that an order of spins or orbitals brings, so the crystal may be unstable against one.", "The values with spin–orbit coupling rest on a further run, with no atom moved and the spins started along c. All the others leave it out.", "The hull is built from a list of measured and predicted phases of these elements, in the same method. Most of those were relaxed by a learned potential and then loosely by DFT, which in a few left the potential's cell as it was.", "The energies of the metals with a U, and of O₂, F₂ and Cl₂, each have a shift that is fitted to measured formation enthalpies.", "The density takes Pu's mass number as 244.", "A label such as O1 counts that element's sites, in the structure's order.", "The formation energy is relative to α-Ga, Pu's fitted energy and O₂'s fitted energy.", "The moments on plutonium are the spins alone, without the orbital moment, which opposes the spin and is usually as large or larger. The real moments on plutonium, and their order, may be quite different, or they may vanish. With five 5f electrons plutonium's real moment is about 1 μB at most, and with six it is zero, so a larger spin here doesn't mean a larger real moment.", "Plutonium has no stable isotope, so this crystal is radioactive.", "The formation energy isn't corrected for spin–orbit coupling.", "In our tests on NpO₂ and PuO₂, the gap in r²SCAN+U was 0.9 to 1.4 eV too narrow (against the measured gaps in McCleskey et al., J. Appl. Phys. 113, 013515, 2013).", "r²SCAN+U can choose the wrong magnetic order, or give one to a crystal that really has none."], "caution": "Some of these results are doubtful; see the notes after them.", "structure": {"cell": {"a": 5.487, "b": 7.69, "c": 5.469}, "sites": [["Ga", "4a", 0, 0, 0], ["Pu", "4c", 0.032, 0.25, 0.4957], ["O", "4c", 0.4858, 0.25, 0.5714], ["O", "8d", 0.2058, 0.5359, 0.7068]], "relaxed_in": "r²SCAN+U (U = 1 eV on Pu)", "before_relaxation": {"source": "a calculated one from the Open Quantum Materials Database", "space_group": "Pnma", "cell": {"a": 5.523, "b": 7.721, "c": 5.473}, "sites": [["Ga", "4a", 0, 0, 0], ["Pu", "4c", 0.0386, 0.25, 0.4934], ["O", "4c", 0.4847, 0.25, 0.5754], ["O", "8d", 0.2068, 0.5386, 0.7075]]}}, "values": {"formation_energy_eV_per_atom": -2.867, "energy_above_hull_meV_per_atom": 38, "band_gap_eV": 1.37, "gap_is_direct": true, "least_direct_gap_eV": 1.37, "density_g_per_cm3": 10.41, "volume_Å3_per_atom": 11.54, "magnetic_order": "ferromagnetic", "kind_of_order_is_decided_in_this_method": false, "net_moment_μB_per_formula_unit": 5.0, "band_gap_with_spin_orbit_eV": 1.32, "dimensions_of_bonding": 3, "is_polar": false, "nearest_neighbours_Å": {"Ga–O": 1.96, "Pu–O": 2.37}, "neighbours": {"Ga": "6 O (2 at 1.96, 2 at 1.98 and 2 at 1.99 Å) [GaO₆ octahedron]", "Pu": "10 O (8 at 2.37 to 2.70 and 2 at 3.02 to 3.11 Å) [2 more O at 3.27 Å]", "O1": "2 Ga at 1.96 Å (157° apart) and 4 Pu (2 at 2.38 to 2.52 and 2 at 3.02 to 3.11 Å)", "O2": "2 Ga at 1.98 and 1.99 Å (155° apart) and 3 Pu (1 at 2.37, 1 at 2.66 and 1 at 2.70 Å)"}, "shortest_distances_of_other_pairs_Å": {"Ga–Pu": 3.21, "Pu–Pu": 3.84, "Ga–Ga": 3.85}, "lowest_mixture_of_other_formulas": [{"formula": "PuO2", "space_group": "Fm-3m", "share_of_atoms": 0.6, "formation_energy_eV_per_atom": -3.613, "structure_is_from": "the Materials Project"}, {"formula": "GaO", "space_group": "Pbca", "share_of_atoms": 0.4, "formation_energy_eV_per_atom": -1.843, "structure_is_from": "our own calculations"}], "energy_above_that_mixture_meV_per_atom": 38}, "notes_on_the_results": {"notes": ["Another state ties with parallel spins, which are shown by convention.", "The lowest orders that were compared lie within 1 meV per magnetic atom of each other, so in this method the crystal would order only below about 10 K, if at all, unless other pairs of spins couple more strongly.", "Through its 6 O, Ga shares faces with 4 Pu, edges with 4 Pu, and corners with 6 Ga (Ga–O–Ga 155 to 157°). Through its 10 O, Pu shares faces with 4 Ga and 2 Pu, edges with 4 Ga and 4 Pu, and corners with 8 Pu.", "Another structure of this formula, one from the Materials Project in space group Pm-3m, lies 87 meV per atom above the crystal.", "The magnetic order is undecided, since the lowest states are too close to rank with confidence.", "The gap depends on the order: in r²SCAN+U and on the same k-points, another state, with opposed spins and no net moment, has a gap that is 0.26 eV wider.", "Occupations of the f shells' natural orbitals, out of 1 for each spin, with U = 1 eV on Pu: Pu, majority 1.00, 0.99 × 4, 0.08, 0.06 and minority 0.05, 0.04, 0.03, 0.02 × 2, 0.01 × 2. These 5f orbitals are found without spin–orbit coupling, which would mix them, so the real states are combinations of them.", "The electrons with a U may settle in several states, and this is the lowest that a search found in this cell.", "The band gap is direct, at Γ. Both edges of the gap belong to the majority spin."]}, "run_times": {"relaxation_and_ground_state": ["The learned potential PET-OMat, first guess at the structure, which DFT may not use (20 atoms): 7 s on 4 vCPUs (Intel Xeon).", "r²SCAN+U single point, 12 runs (spin-polarised): from 20 s (20 atoms, 36 k-points, light settings) to 2.2 min (40 atoms, 18 k-points, light settings) on 4 vCPUs (Intel Xeon), summing to 11 min.", "r²SCAN+U single point, 12 runs (spin-polarised): from 12 s (40 atoms, 16 k-points, light settings) to 96 s (20 atoms, 200 k-points) on 16 vCPUs, summing to 9.0 min.", "r²SCAN+U search for the lowest filling of the orbitals, 2 runs (20 atoms, 18 k-points, spin-polarised, light settings): 22 to 50 s each on 4 vCPUs (Intel Xeon).", "r²SCAN+U relaxation (20 atoms, 36 k-points, spin-polarised, 7 steps): 1.7 min on 16 vCPUs (Intel Xeon).", "r²SCAN+U single point with band energies, 3 runs (20 atoms, 200 k-points, spin-polarised): from 41 s (bands at 71 k-points) to 87 s (bands at 6 k-points) on 16 vCPUs, summing to 3.1 min.", "r²SCAN+U single point with band energies (20 atoms, 36 k-points, bands at 15 k-points, spin-polarised): 1.7 min on 4 vCPUs (Intel Xeon).", "r²SCAN+U+SOC single point with band energies (20 atoms, 36 k-points, bands at 15 k-points): 3.9 min on 16 vCPUs (Intel Xeon).", "Together these used 5.6 vCPU-hours."]}}